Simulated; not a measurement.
{"formula": "YNbO4", "space_group": "I4_1/amd", "property": "effective masses", "method": {"name": "r²SCAN without spin–orbit coupling or phonons, as the bare bands' conductivity masses, averaged over each edge's carriers at 300 K", "program": "The DFT code and BoltzTraP2 26.3.1", "known_error": "In our tests against HSE06 with spin–orbit coupling, r²SCAN's mean masses were 8% off for the electrons of 12 semiconductors and 13% off for the holes of nine, which were mostly too light."}, "notes": ["A carrier's mass is the harmonic mean over directions.", "The distance to the next band is the least at one k-point, among the states within 0.1 eV of the edge.", "The remaining notes are on the crystal's structure and ground state.", "In a wide-gap oxide of Ti, V, Nb, Ta, Mo or W, the gap in r²SCAN is typically 0 to 15% below the measured edge of absorption, by our tests."], "caution": "The crystal's structure or ground state is in some doubt; see the notes after the results.", "structure": {"origin_choice": 2, "cell": {"a": 7.246, "c": 6.661}, "sites": [["Y", "4a", 0, 0.75, 0.125], ["Nb", "4b", 0, 0.25, 0.375], ["O", "16h", 0, 0.0583, 0.1933]], "relaxed_in": "r²SCAN", "starting_structure": "a calculated one from the Alexandria database"}, "values": {"electron_mass_mₑ": 1.1, "electron_masses_by_direction_mₑ": {"in the ab plane": 1.2, "along c": 0.85}, "electron_density_of_states_mass_mₑ": 1.1, "effective_density_of_conduction_states_at_300_K_per_cm3": 2.7e+19, "conduction_bottom_at": "Γ", "distance_to_the_next_conduction_band_eV": 0.34, "hole_mass_mₑ": 3.0, "hole_masses_by_direction_mₑ": {"in the ab plane": 2.9, "along c": 3.2}, "hole_density_of_states_mass_mₑ": 4.4, "effective_density_of_valence_states_at_300_K_per_cm3": 2.3e+20, "valence_top_at": "Γ", "distance_to_the_next_valence_band_eV": 0.0}, "ground_state": {"method": "r²SCAN", "program": "dft", "energy_above_hull_meV_per_atom": 121, "magnetic_order": "none"}, "notes_on_the_results": {"notes": ["Two bands meet at the valence top, to within 5 meV.", "The remaining notes are on the crystal's structure and ground state.", "The crystal lies 121 meV per atom above another structure of this formula, a measured one (COD 1530910) in space group C2/c."]}, "run_times": {"this_property": ["r²SCAN single point with band energies (12 atoms, 4×4×4 k-mesh, bands at 40 k-points): 13 s on 4 vCPUs (Intel Xeon).", "r²SCAN single point with band energies, 4 runs (12 atoms, 4×4×4 k-mesh): from 5 s (bands at 153 k-points) to 10 s (bands at 320 k-points) on 16 vCPUs, summing to 30 s.", "BoltzTraP2, band interpolation and Boltzmann transport (12 atoms, 8 bands, 379 irreducible k-points): 10 s on 4 vCPUs (Intel Xeon).", "Together these used 9.5 vCPU-minutes."]}}